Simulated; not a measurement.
{"formula": "Ag3(NO3)2(N3)", "space_group": "Cmc2_1", "property": "refractive index and optical absorption", "method": {"name": "r²SCAN by independent particles, moved to HSE06's gap, without excitons, local fields, phonons or spin–orbit coupling", "program": "dft", "known_error": "In our tests on 54 crystals with direct gaps over 1.2 eV, it missed the refractive index measured below the gap by 3% on average, while Abbe numbers were about a quarter too high, and absorption near the edge was often only half the measured."}, "notes": ["Local fields, which are strong in a molecule or a molecular ion, would lower the index most along its bonds, and can halve the birefringence.", "The onsets share the error of HSE06's gap. In our tests on 80 compounds of Cu or Ag, HSE06 missed the measured gap by 0.35 eV on average, and was usually too narrow.", "Coordinates of k are in the reciprocal axes of the conventional cell.", "The remaining notes are on the crystal's structure and ground state.", "r²SCAN makes azides too stable beside N₂. So an azide can seem stable though the real one would release energy by giving off N₂.", "r²SCAN puts Cu's and Ag's filled d levels too high, so such a compound's gap is typically 0.8 to 1.5 eV too narrow, and can close."], "values": {"refractive_index_at_long_wavelengths": 1.96, "electronic_permittivity": 3.83, "refractive_index_at_589_nm": 2.03, "refractive_index_at_589_nm_by_polarisation": {"along a": 1.95, "along b": 1.72, "along c": 2.36}, "birefringence_at_long_wavelengths": 0.558, "birefringence_at_589_nm": 0.644, "abbe_number": 18, "onset_of_direct_absorption_at_1_per_μm_eV": 3.65, "onset_above_band_gap_eV": 0.08, "onset_of_direct_absorption_at_10_per_μm_eV": 4.17, "direct_absorption_at_589_nm_per_μm": 0, "efficiency_of_an_ideal_solar_cell_0.5_μm_thick_by_direct_absorption_percent": 0.8}, "structure": {"cell": {"a": 13.205, "b": 5.857, "c": 9.278}, "sites": [["Ag", "4a", 0, 0.0774, 0], ["Ag", "8b", 0.1374, 0.4087, 0.4387], ["N", "4a", 0, 0.2939, 0.5876], ["N", "4a", 0, 0.3234, 0.713], ["N", "4a", 0, 0.3585, 0.8378], ["N", "8b", 0.1979, 0.1288, 0.1697], ["O", "8b", 0.1122, 0.1676, 0.2238], ["O", "8b", 0.2016, 0.0614, 0.0399], ["O", "8b", 0.2235, 0.3416, 0.7399]], "relaxed_in": "r²SCAN", "starting_structure": "a measured one from the Crystallography Open Database"}, "ground_state": {"method": "r²SCAN", "program": "dft", "energy_above_hull_meV_per_atom": 168, "magnetic_order": "none"}, "notes_on_the_results": {"notes": ["Every transition is moved up by 1.11 eV, which makes the least direct gap 3.58 eV, as in HSE06. That is also its band gap, to within 0.02 eV.", "The transition across r²SCAN's least direct gap, at a point near k = (0, 0.47, 0), is weak: its Kane energy 2|p|²/m is 0.04 eV, as a mean over polarisations (0.00 along a, 0.01 along b and 0.11 along c). The first transition at that point whose mean Kane energy is 1 eV or more lies 1.35 eV higher.", "Some polarisation reaches 1 per μm at 3.64 eV, and at 3.89 eV all of them do, a spread of 0.25 eV. By axis, it is first reached at 3.70 eV along a, 3.89 eV along b and 3.64 eV along c.", "Up to 11 eV, the mean ε₂, smoothed, has peaks of 4.7 at 5.1 eV and 4.4 at 7.0 eV."]}, "run_times": {"this_property": ["HSE06 single point with band energies (28 atoms, 45 k-points, bands at 6 k-points): 63 s on 16 vCPUs (AMD EPYC).", "r²SCAN single point with independent-particle optics, 2 runs (28 atoms, 75 k-points): 33 s (1 k-point for the optics, 39 empty bands) and 8.7 min (80 empty bands) on 4 vCPUs (AMD EPYC).", "Together these used 54 vCPU-minutes."]}}